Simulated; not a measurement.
{"formula": "Ti6RuSn2", "space_group": "P-62m", "property": "magnetic ground state among collinear orders", "method": {"name": "r²SCAN", "program": "dft", "known_error": "On metals with no moment on V to Ni or in an f shell in our tests, it told rightly whether a magnet has a net moment or is an antiferromagnet in 4 of 7, gave moments to 7 of 18 that have no magnetic order, and made weak magnets' moments several times too large. Its competing phases and elements may have used any of our builds. Put on one zero, their energies agreed within 0.13 meV per atom in nine of ten, but about one magnetic run in fifty ended in another state."}, "notes": ["The moments are spins alone, and a site's is that within a sphere whose radius is about 0.4 of its atom's shortest bond.", "A label such as Ti2 counts that element's sites, in the structure's order.", "The values with spin–orbit coupling rest on a further run, with no atom moved and the spins started along c. All the others leave it out."], "values": {"magnetic_order": "antiferromagnetic", "kind_of_order_is_decided_in_this_method": true, "net_moment_μB_per_formula_unit": 0.0, "site_moments_μB": {"Ti2": [0.36, -0.36, 0.14, -0.14]}, "with_spin_orbit": {"sizes_of_spin_moments_μB": {"Ti": {"from": 0.0, "to": 0.41}}}, "without_it_on_the_same_k_points": {"sizes_of_spin_moments_μB": {"Ti": {"from": 0.0, "to": 0.41}}}}, "structure": {"cell": {"a": 7.652, "c": 3.172}, "sites": [["Ti", "3f", 0.3825, 0, 0], ["Ti", "3g", 0.7457, 0, 0.5], ["Ru", "1a", 0, 0, 0], ["Sn", "2d", "1/3", "2/3", 0.5]], "relaxed_in": "r²SCAN", "starting_structure": "a calculated one from the Alexandria database"}, "ground_state": {"method": "r²SCAN", "program": "dft", "energy_above_hull_meV_per_atom": 104}, "notes_on_the_results": {"notes": ["Spins are opposed in all of the Ti2–Ti2 pairs at 3.17 Å. The spins form alternating (101) layers, 2.9 Å apart. Only some starts reach its moments, and DFT often gives such a metal moments that the real one lacks, so this one's may not be real.", "This is the lowest state found from nine collinear starts. With the full k-points, and relaxed only where that promised a gain, this state lies 4.1 meV per magnetic atom below the state without moments. Relaxing this order promised next to no gain, so its structure is the one to which the parallel start relaxed. The atoms that count as magnetic here are 1/6 of the Ti."]}}